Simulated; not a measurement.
{"material": "amorphous Sc₀.₆Nd₀.₄O₁.₅ on 4H-SiC", "family": "amorphous insulators on GaN and silicon carbide", "design": {"channel": "4H-SiC", "host": "Sc", "guest": "Nd", "share": 0.4, "nitrogen": 0}, "what": "one periodic stack of amorphous Sc₀.₆Nd₀.₄O₁.₅ and 4H-SiC(0001), with two interfaces", "formula": "Nd15Sc23C120H24O69Si120", "method": "Quenched from the melt with the learned potential PET-MAD, and partly relaxed in r²SCAN (our DFT code) with the channel's inner planes held. The barriers use this stack's line-up, HSE06 edges for the channel, and dielectric-dependent PBE0 edges for the vibrating glass. The channel is two mirrored halves, whose backs are capped with hydrogen and face each other across a gap.", "check_against_measurements": {"summary": "Barriers for holes were compared with 18 photoemission values from three groups, mostly of simple oxides on GaN. A change of insulator within one group's values was 0.63 eV off, against 1.03 eV for predicting no change, but among the metal oxides alone it was hardly better than predicting no change. Barriers for electrons failed the same check (1.6 eV off, no better than no change), and oxynitrides, the interface's own dipole and the other properties are unchecked.", "properties": {"barrier for holes": {"bar": "missed, with an error in a change of 0.63 eV, where 0.5 was allowed and predicting no change gives 1.03", "least_change_taken_as_resolved": "0.65 eV"}}, "failed": {"barrier for electrons": "an error in a change of 1.63 eV, against a bar of 0.50 and 1.60 for predicting no change"}}, "known_limit": "Against 12 measured cases on GaN and SiC, ten of this method's conduction edges were within about 0.8 eV, as often high as low. MgO's was about 3 eV too low, and that of an oxide of Al and Ti 1.5 eV too high. So a change in the barrier for electrons between insulators was no better than predicting none. Where our DFT code holds a lanthanide's 4f shell in the core, it uses pslibrary's PAW files with an added f projector. That projector was set by agreement with VASP, so a repeat in VASP isn't wholly independent.", "caveats": ["The learned potential treated Nd as La. DFT has Nd with its 4f shell in the core, so the edges leave out any 4f levels.", "By our own rule, a cell is partly crystallised if its cations' strongest Bragg peak is over half a perfect crystal's. Glassy ones have 0.15 to 0.4 of it, and some lie between.", "The hybrid's gaps of these glasses can miss those of real films by about 2 eV either way. Silica's is 9.9 eV against a measured 8.9 (Afanas'ev and Stesmans, 2000), and MgO's barriers on GaN are 2.3 eV for holes and 0.1 for electrons, against a measured 1.2 and 2.8 (Supardan and colleagues, 2019)."], "quench_ps": 13.8, "partly_crystallised": false, "strongest_bragg_peak_of_the_cations": 0.254, "barriers_ev": {"electrons": 0.059, "holes": 2.34}, "r2scan_gap_at_one_k_point_ev": 2.238, "largest_force_left_ev_angstrom": 0.064, "structure_from_learned_potential": {"lattice_angstrom": [[9.228, 5.328, 0.0], [-9.228, 5.328, 0.0], [0.0, 0.0, 46.231]], "sites_fractional": [["Si", 0.999, 0.4994, 0.5939], ["Si", 0.1716, 0.8358, 0.5916], ["Si", 0.0034, 0.0035, 0.5902], ["Si", 0.1606, 0.3284, 0.5927], ["Si", 0.3334, 0.6646, 0.5938], ["Si", 0.3332, 0.1708, 0.5933], ["Si", 0.505, 0.5017, 0.5923], ["Si", 0.6681, 0.8339, 0.5936], ["Si", 0.5016, 0.0015, 0.5949], ["Si", 0.6664, 0.3335, 0.5934], ["Si", 0.8351, 0.6679, 0.5917], ["Si", 0.8323, 0.1656, 0.5928], ["C", 0.1671, 0.6656, 0.5796], ["C", 0.3367, 0.0038, 0.5797], ["C", 0.1682, 0.1689, 0.5779], ["C", 0.333, 0.4973, 0.5803], ["C", 0.5003, 0.8333, 0.5805], ["C", 0.5014, 0.3345, 0.5792], ["C", 0.669, 0.6691, 0.5788], ["C", 0.8331, 0.9999, 0.5791], ["C", 0.6664, 0.1662, 0.5796], ["C", 0.834, 0.5007, 0.5795], ["C", 0.0026, 0.8341, 0.5787], ["C", 0.9979, 0.3335, 0.5793], ["Si", 0.1667, 0.6662, 0.5386], ["Si", 0.3345, 0.001, 0.5387], ["Si", 0.1673, 0.1675, 0.5378], ["Si", 0.3331, 0.4994, 0.5388], ["Si", 0.5, 0.8336, 0.539], ["Si", 0.5002, 0.3333, 0.5384], ["Si", 0.6669, 0.6672, 0.5381], ["Si", 0.8327, 0.9999, 0.5382], ["Si", 0.6662, 0.1663, 0.5387], ["Si", 0.8334, 0.4998, 0.5385], ["Si", 0.0005, 0.8332, 0.5379], ["Si", 0.9994, 0.3335, 0.5384], ["C", 0.1667, 0.5, 0.5248], ["C", 0.3333, 0.8333, 0.5248], ["C", 0.1667, 1.0, 0.5248], ["C", 0.3333, 0.3333, 0.5248], ["C", 0.5, 0.6667, 0.5248], ["C", 0.5, 0.1667, 0.5248], ["C", 0.6667, 0.5, 0.5248], ["C", 0.8333, 0.8333, 0.5248], ["C", 0.6667, 1.0, 0.5248], ["C", 0.8333, 0.3333, 0.5248], ["C", 0.0, 0.6667, 0.5248], ["C", 0.0, 0.1667, 0.5248], ["Si", 0.1667, 0.5, 0.4838], ["Si", 0.3333, 0.8333, 0.4838], ["Si", 0.1667, 1.0, 0.4838], ["Si", 0.3333, 0.3333, 0.4838], ["Si", 0.5, 0.6667, 0.4838], ["Si", 0.5, 0.1667, 0.4838], ["Si", 0.6667, 0.5, 0.4838], ["Si", 0.8333, 0.8333, 0.4838], ["Si", 0.6667, 1.0, 0.4838], ["Si", 0.8333, 0.3333, 0.4838], ["Si", 0.0, 0.6667, 0.4838], ["Si", 0.0, 0.1667, 0.4838], ["C", 0.1667, 0.6667, 0.4702], ["C", 0.3333, 0.0, 0.4702], ["C", 0.1667, 0.1667, 0.4702], ["C", 0.3333, 0.5, 0.4702], ["C", 0.5, 0.8333, 0.4702], ["C", 0.5, 0.3333, 0.4702], ["C", 0.6667, 0.6667, 0.4702], ["C", 0.8333, 0.0, 0.4702], ["C", 0.6667, 0.1667, 0.4702], ["C", 0.8333, 0.5, 0.4702], ["C", 0.0, 0.8333, 0.4702], ["C", 0.0, 0.3333, 0.4702], ["Si", 0.1667, 0.6667, 0.4294], ["Si", 0.3333, 0.0, 0.4294], ["Si", 0.1667, 0.1667, 0.4294], ["Si", 0.3333, 0.5, 0.4294], ["Si", 0.5, 0.8333, 0.4294], ["Si", 0.5, 0.3333, 0.4294], ["Si", 0.6667, 0.6667, 0.4294], ["Si", 0.8333, 0.0, 0.4294], ["Si", 0.6667, 0.1667, 0.4294], ["Si", 0.8333, 0.5, 0.4294], ["Si", 0.0, 0.8333, 0.4294], ["Si", 0.0, 0.3333, 0.4294], ["C", 1.0, 0.5, 0.4159], ["C", 0.1667, 0.8333, 0.4159], ["C", 0.0, 0.0, 0.4159], ["C", 0.1667, 0.3333, 0.4159], ["C", 0.3333, 0.6667, 0.4159], ["C", 0.3333, 0.1667, 0.4159], ["C", 0.5, 0.5, 0.4159], ["C", 0.6667, 0.8333, 0.4159], ["C", 0.5, 1.0, 0.4159], ["C", 0.6667, 0.3333, 0.4159], ["C", 0.8333, 0.6667, 0.4159], ["C", 0.8333, 0.1667, 0.4159], ["Si", 1.0, 0.5, 0.3749], ["Si", 0.1667, 0.8333, 0.3749], ["Si", 0.0, 0.0, 0.3749], ["Si", 0.1667, 0.3333, 0.3749], ["Si", 0.3333, 0.6667, 0.3749], ["Si", 0.3333, 0.1667, 0.3749], ["Si", 0.5, 0.5, 0.3749], ["Si", 0.6667, 0.8333, 0.3749], ["Si", 0.5, 1.0, 0.3749], ["Si", 0.6667, 0.3333, 0.3749], ["Si", 0.8333, 0.6667, 0.3749], ["Si", 0.8333, 0.1667, 0.3749], ["C", 0.1667, 0.6667, 0.3613], ["C", 0.3333, 0.0, 0.3613], ["C", 0.1667, 0.1667, 0.3613], ["C", 0.3333, 0.5, 0.3613], ["C", 0.5, 0.8333, 0.3613], ["C", 0.5, 0.3333, 0.3613], ["C", 0.6667, 0.6667, 0.3613], ["C", 0.8333, 0.0, 0.3613], ["C", 0.6667, 0.1667, 0.3613], ["C", 0.8333, 0.5, 0.3613], ["C", 0.0, 0.8333, 0.3613], ["C", 0.0, 0.3333, 0.3613], ["H", 0.1667, 0.6667, 0.3381], ["H", 0.3333, 0.0, 0.3381], ["H", 0.1667, 0.1667, 0.3381], ["H", 0.3333, 0.5, 0.3381], ["H", 0.5, 0.8333, 0.3381], ["H", 0.5, 0.3333, 0.3381], ["H", 0.6667, 0.6667, 0.3381], ["H", 0.8333, 0.0, 0.3381], ["H", 0.6667, 0.1667, 0.3381], ["H", 0.8333, 0.5, 0.3381], ["H", 0.0, 0.8333, 0.3381], ["H", 0.0, 0.3333, 0.3381], ["Si", 0.0048, 0.5034, 0.0008], ["Si", 0.1673, 0.8356, 0.0003], ["Si", 0.9982, 0.0008, 0.0], ["Si", 0.166, 0.3348, 0.0003], ["Si", 0.3352, 0.6697, 0.0001], ["Si", 0.3318, 0.1673, 0.0013], ["Si", 0.4974, 0.4999, 0.9976], ["Si", 0.6667, 0.8366, 0.9985], ["Si", 0.5004, 0.0014, 0.0007], ["Si", 0.6651, 0.3345, 1.0], ["Si", 0.8338, 0.6653, 0.9983], ["Si", 0.8349, 0.1713, 1.0], ["C", 0.1695, 0.6708, 0.014], ["C", 0.3337, 0.0011, 0.0141], ["C", 0.1644, 0.1668, 0.0139], ["C", 0.3336, 0.5015, 0.013], ["C", 0.5016, 0.835, 0.0137], ["C", 0.4993, 0.3357, 0.0133], ["C", 0.6662, 0.6675, 0.0115], ["C", 0.8329, 0.0023, 0.0131], ["C", 0.6673, 0.1688, 0.0134], ["C", 0.8339, 0.5005, 0.0132], ["C", 0.9988, 0.8337, 0.0129], ["C", 0.0004, 0.3346, 0.0142], ["Si", 0.1673, 0.6675, 0.0546], ["Si", 0.3334, 1.0, 0.0547], ["Si", 0.1659, 0.1666, 0.0546], ["Si", 0.3337, 0.5003, 0.0541], ["Si", 0.5004, 0.8334, 0.0544], ["Si", 0.5001, 0.3343, 0.0543], ["Si", 0.6663, 0.6666, 0.0534], ["Si", 0.8331, 0.0003, 0.0542], ["Si", 0.6669, 0.1672, 0.0544], ["Si", 0.8332, 0.5002, 0.0542], ["Si", 0.9995, 0.8331, 0.0542], ["Si", 0.9999, 0.3333, 0.0547], ["C", 0.1667, 0.5, 0.068], ["C", 0.3333, 0.8333, 0.068], ["C", 0.1667, 1.0, 0.068], ["C", 0.3333, 0.3333, 0.068], ["C", 0.5, 0.6667, 0.068], ["C", 0.5, 0.1667, 0.068], ["C", 0.6667, 0.5, 0.068], ["C", 0.8333, 0.8333, 0.068], ["C", 0.6667, 1.0, 0.068], ["C", 0.8333, 0.3333, 0.068], ["C", 0.0, 0.6667, 0.068], ["C", 0.0, 0.1667, 0.068], ["Si", 0.1667, 0.5, 0.1089], ["Si", 0.3333, 0.8333, 0.1089], ["Si", 0.1667, 1.0, 0.1089], ["Si", 0.3333, 0.3333, 0.1089], ["Si", 0.5, 0.6667, 0.1089], ["Si", 0.5, 0.1667, 0.1089], ["Si", 0.6667, 0.5, 0.1089], ["Si", 0.8333, 0.8333, 0.1089], ["Si", 0.6667, 1.0, 0.1089], ["Si", 0.8333, 0.3333, 0.1089], ["Si", 0.0, 0.6667, 0.1089], ["Si", 0.0, 0.1667, 0.1089], ["C", 0.1667, 0.6667, 0.1226], ["C", 0.3333, 0.0, 0.1226], ["C", 0.1667, 0.1667, 0.1226], ["C", 0.3333, 0.5, 0.1226], ["C", 0.5, 0.8333, 0.1226], ["C", 0.5, 0.3333, 0.1226], ["C", 0.6667, 0.6667, 0.1226], ["C", 0.8333, 0.0, 0.1226], ["C", 0.6667, 0.1667, 0.1226], ["C", 0.8333, 0.5, 0.1226], ["C", 0.0, 0.8333, 0.1226], ["C", 0.0, 0.3333, 0.1226], ["Si", 0.1667, 0.6667, 0.1634], ["Si", 0.3333, 0.0, 0.1634], ["Si", 0.1667, 0.1667, 0.1634], ["Si", 0.3333, 0.5, 0.1634], ["Si", 0.5, 0.8333, 0.1634], ["Si", 0.5, 0.3333, 0.1634], ["Si", 0.6667, 0.6667, 0.1634], ["Si", 0.8333, 0.0, 0.1634], ["Si", 0.6667, 0.1667, 0.1634], ["Si", 0.8333, 0.5, 0.1634], ["Si", 0.0, 0.8333, 0.1634], ["Si", 0.0, 0.3333, 0.1634], ["C", 1.0, 0.5, 0.1769], ["C", 0.1667, 0.8333, 0.1769], ["C", 0.0, 0.0, 0.1769], ["C", 0.1667, 0.3333, 0.1769], ["C", 0.3333, 0.6667, 0.1769], ["C", 0.3333, 0.1667, 0.1769], ["C", 0.5, 0.5, 0.1769], ["C", 0.6667, 0.8333, 0.1769], ["C", 0.5, 1.0, 0.1769], ["C", 0.6667, 0.3333, 0.1769], ["C", 0.8333, 0.6667, 0.1769], ["C", 0.8333, 0.1667, 0.1769], ["Si", 1.0, 0.5, 0.2179], ["Si", 0.1667, 0.8333, 0.2179], ["Si", 0.0, 0.0, 0.2179], ["Si", 0.1667, 0.3333, 0.2179], ["Si", 0.3333, 0.6667, 0.2179], ["Si", 0.3333, 0.1667, 0.2179], ["Si", 0.5, 0.5, 0.2179], ["Si", 0.6667, 0.8333, 0.2179], ["Si", 0.5, 1.0, 0.2179], ["Si", 0.6667, 0.3333, 0.2179], ["Si", 0.8333, 0.6667, 0.2179], ["Si", 0.8333, 0.1667, 0.2179], ["C", 0.1667, 0.6667, 0.2315], ["C", 0.3333, 0.0, 0.2315], ["C", 0.1667, 0.1667, 0.2315], ["C", 0.3333, 0.5, 0.2315], ["C", 0.5, 0.8333, 0.2315], ["C", 0.5, 0.3333, 0.2315], ["C", 0.6667, 0.6667, 0.2315], ["C", 0.8333, 0.0, 0.2315], ["C", 0.6667, 0.1667, 0.2315], ["C", 0.8333, 0.5, 0.2315], ["C", 0.0, 0.8333, 0.2315], ["C", 0.0, 0.3333, 0.2315], ["H", 0.1667, 0.6667, 0.2546], ["H", 0.3333, 0.0, 0.2546], ["H", 0.1667, 0.1667, 0.2546], ["H", 0.3333, 0.5, 0.2546], ["H", 0.5, 0.8333, 0.2546], ["H", 0.5, 0.3333, 0.2546], ["H", 0.6667, 0.6667, 0.2546], ["H", 0.8333, 0.0, 0.2546], ["H", 0.6667, 0.1667, 0.2546], ["H", 0.8333, 0.5, 0.2546], ["H", 0.0, 0.8333, 0.2546], ["H", 0.0, 0.3333, 0.2546], ["O", 0.9973, 0.0026, 0.9637], ["O", 0.0159, 0.3369, 0.9109], ["Nd", 0.0556, 0.7073, 0.8844], ["O", 0.3301, 0.1823, 0.6281], ["O", 0.0925, 0.2365, 0.7491], ["O", 0.9918, 0.44, 0.7842], ["Sc", 0.6462, 0.8849, 0.83], ["O", 0.3358, 0.0254, 0.9164], ["Sc", 0.6642, 0.0204, 0.9371], ["O", 0.1392, 0.3084, 0.6281], ["O", 0.0448, 0.9894, 0.7915], ["O", 0.3866, 0.0616, 0.803], ["O", 0.0545, 0.5934, 0.8421], ["Sc", 0.9288, 0.6385, 0.7068], ["O", 0.8331, 0.0241, 0.913], ["O", 0.7198, 0.5949, 0.6932], ["O", 0.505, 0.004, 0.6304], ["Sc", 0.0034, 0.8449, 0.6483], ["O", 0.429, 0.3085, 0.6897], ["O", 0.6741, 0.1827, 0.9073], ["O", 0.3397, 0.678, 0.9646], ["O", 0.7364, 0.7612, 0.8383], ["O", 0.6591, 0.3327, 0.9644], ["Sc", 0.2971, 0.2741, 0.7252], ["Nd", 0.9917, 0.1996, 0.7969], ["O", 0.6097, 0.1914, 0.6838], ["O", 0.7695, 0.9655, 0.7944], ["O", 0.1942, 0.1936, 0.9161], ["O", 0.4808, 0.2246, 0.8642], ["O", 0.9039, 0.9197, 0.6755], ["Sc", 0.1652, 0.0038, 0.9393], ["O", 0.1948, 0.7967, 0.7788], ["Sc", 0.4773, 0.0334, 0.8866], ["Nd", 0.4756, 0.3084, 0.9307], ["Sc", 0.2973, 0.6992, 0.7134], ["O", 0.5014, 0.996, 0.9653], ["O", 0.1998, 0.6651, 0.9127], ["Sc", 0.7947, 0.3038, 0.6556], ["O", 0.8385, 0.6795, 0.6278], ["Nd", 0.2895, 0.8005, 0.8226], ["Sc", 0.5943, 0.6495, 0.7202], ["O", 0.5091, 0.4276, 0.7403], ["O", 0.1986, 0.5373, 0.6843], ["O", 0.7066, 0.8736, 0.7278], ["Sc", 0.0094, 0.6295, 0.7648], ["O", 0.4297, 0.6757, 0.7401], ["Sc", 0.1671, 0.6614, 0.6526], ["Sc", 0.6654, 0.4908, 0.7729], ["Sc", 0.8874, 0.4583, 0.8173], ["O", 0.6719, 0.83, 0.6293], ["Sc", 0.6731, 0.6673, 0.6536], ["O", 0.6709, 0.3341, 0.6283], ["O", 0.4981, 0.8864, 0.9112], ["O", 0.4816, 0.7735, 0.8055], ["Nd", 0.8697, 0.1908, 0.8742], ["O", 0.8375, 0.6614, 0.9628], ["O", 0.6731, 0.852, 0.9629], ["O", 0.3223, 0.6529, 0.6291], ["O", 0.0147, 0.0109, 0.6254], ["Nd", 0.0045, 0.3555, 0.7159], ["O", 0.1395, 0.2339, 0.6906], ["O", 0.1593, 0.3319, 0.965], ["O", 0.6756, 0.6869, 0.7712], ["O", 0.8382, 0.1767, 0.9639], ["O", 0.2471, 0.0799, 0.7352], ["Sc", 0.6374, 0.3753, 0.7058], ["O", 0.1735, 0.8361, 0.6273], ["Nd", 0.9633, 0.9809, 0.7244], ["O", 0.6463, 0.3888, 0.8127], ["O", 0.1749, 0.8475, 0.9645], ["Nd", 0.7888, 0.7784, 0.9278], ["Nd", 0.6183, 0.9423, 0.6706], ["O", 0.558, 0.9971, 0.8485], ["Sc", 0.008, 0.1775, 0.938], ["O", 0.5237, 0.5158, 0.6278], ["Nd", 0.3253, 0.4323, 0.6602], ["Sc", 0.2204, 0.9928, 0.7745], ["Sc", 0.5614, 0.1828, 0.8273], ["Nd", 0.2808, 0.505, 0.9267], ["O", 0.7848, 0.4694, 0.7427], ["O", 0.4854, 0.4901, 0.962], ["O", 0.9975, 0.498, 0.6298], ["Sc", 0.3318, 0.8341, 0.9395], ["O", 0.8586, 0.172, 0.683], ["O", 0.4664, 0.487, 0.8965], ["O", 0.0244, 0.8935, 0.9054], ["O", 0.0188, 0.5073, 0.9661], ["O", 0.3804, 0.8589, 0.6857], ["Nd", 0.6168, 0.5092, 0.8611], ["Sc", 0.5918, 0.8162, 0.7667], ["O", 0.9667, 0.78, 0.7402], ["O", 0.7887, 0.5606, 0.8962], ["Sc", 0.9882, 0.1372, 0.6561], ["O", 0.8339, 0.1617, 0.6285], ["O", 0.0423, 0.1706, 0.8457], ["Sc", 0.8516, 0.8065, 0.7992], ["O", 0.0909, 0.6059, 0.7279], ["O", 0.8729, 0.6295, 0.7967], ["O", 0.5274, 0.6756, 0.6812], ["O", 0.2483, 0.9131, 0.8615], ["Nd", 0.3795, 0.0789, 0.6661], ["O", 0.0752, 0.7611, 0.6781], ["Nd", 0.1972, 0.1009, 0.8703], ["O", 0.8585, 0.4392, 0.6889], ["O", 0.3229, 0.1624, 0.9662], ["O", 0.7987, 0.2491, 0.8296], ["Nd", 0.8552, 0.4209, 0.9329]]}, "structure_after_r2scan": {"lattice_angstrom": [[9.228, 5.328, 0.0], [-9.228, 5.328, 0.0], [0.0, 0.0, 46.231]], "sites_fractional": [["Si", 0.9976, 0.4972, 0.5934], ["Si", 0.1716, 0.8356, 0.5916], ["Si", 0.0025, 0.0025, 0.5904], ["Si", 0.1616, 0.3278, 0.5928], ["Si", 0.333, 0.6628, 0.5937], ["Si", 0.3318, 0.168, 0.5931], ["Si", 0.5027, 0.4987, 0.5923], ["Si", 0.6682, 0.8327, 0.5938], ["Si", 0.5023, 1.0, 0.5944], ["Si", 0.6655, 0.3317, 0.5935], ["Si", 0.8356, 0.6675, 0.5921], ["Si", 0.8327, 0.1641, 0.5928], ["C", 0.1667, 0.6647, 0.5798], ["C", 0.337, 0.0021, 0.5796], ["C", 0.1674, 0.1675, 0.578], ["C", 0.3327, 0.4964, 0.5802], ["C", 0.5002, 0.8316, 0.5806], ["C", 0.5006, 0.3326, 0.5793], ["C", 0.6684, 0.6672, 0.5793], ["C", 0.8325, 0.9984, 0.5791], ["C", 0.667, 0.1655, 0.5797], ["C", 0.8331, 0.4996, 0.5797], ["C", 0.0025, 0.8336, 0.5788], ["C", 0.9984, 0.3322, 0.5794], ["Si", 0.1666, 0.666, 0.5386], ["Si", 0.3345, 0.0007, 0.5386], ["Si", 0.1671, 0.1673, 0.5379], ["Si", 0.3329, 0.499, 0.5387], ["Si", 0.5, 0.8331, 0.539], ["Si", 0.5, 0.333, 0.5385], ["Si", 0.6669, 0.6669, 0.5384], ["Si", 0.8325, 0.9996, 0.5383], ["Si", 0.6664, 0.1662, 0.5387], ["Si", 0.8332, 0.4997, 0.5386], ["Si", 0.0004, 0.8332, 0.538], ["Si", 0.9995, 0.3331, 0.5385], ["C", 0.1667, 0.5, 0.5248], ["C", 0.3333, 0.8333, 0.5248], ["C", 0.1667, 1.0, 0.5248], ["C", 0.3333, 0.3333, 0.5248], ["C", 0.5, 0.6667, 0.5248], ["C", 0.5, 0.1667, 0.5248], ["C", 0.6667, 0.5, 0.5248], ["C", 0.8333, 0.8333, 0.5248], ["C", 0.6667, 1.0, 0.5248], ["C", 0.8333, 0.3333, 0.5248], ["C", 0.0, 0.6667, 0.5248], ["C", 0.0, 0.1667, 0.5248], ["Si", 0.1667, 0.5, 0.4838], ["Si", 0.3333, 0.8333, 0.4838], ["Si", 0.1667, 1.0, 0.4838], ["Si", 0.3333, 0.3333, 0.4838], ["Si", 0.5, 0.6667, 0.4838], ["Si", 0.5, 0.1667, 0.4838], ["Si", 0.6667, 0.5, 0.4838], ["Si", 0.8333, 0.8333, 0.4838], ["Si", 0.6667, 1.0, 0.4838], ["Si", 0.8333, 0.3333, 0.4838], ["Si", 0.0, 0.6667, 0.4838], ["Si", 0.0, 0.1667, 0.4838], ["C", 0.1667, 0.6667, 0.4702], ["C", 0.3333, 0.0, 0.4702], ["C", 0.1667, 0.1667, 0.4702], ["C", 0.3333, 0.5, 0.4702], ["C", 0.5, 0.8333, 0.4702], ["C", 0.5, 0.3333, 0.4702], ["C", 0.6667, 0.6667, 0.4702], ["C", 0.8333, 0.0, 0.4702], ["C", 0.6667, 0.1667, 0.4702], ["C", 0.8333, 0.5, 0.4702], ["C", 0.0, 0.8333, 0.4702], ["C", 0.0, 0.3333, 0.4702], ["Si", 0.1667, 0.6667, 0.4294], ["Si", 0.3333, 0.0, 0.4294], ["Si", 0.1667, 0.1667, 0.4294], ["Si", 0.3333, 0.5, 0.4294], ["Si", 0.5, 0.8333, 0.4294], ["Si", 0.5, 0.3333, 0.4294], ["Si", 0.6667, 0.6667, 0.4294], ["Si", 0.8333, 0.0, 0.4294], ["Si", 0.6667, 0.1667, 0.4294], ["Si", 0.8333, 0.5, 0.4294], ["Si", 0.0, 0.8333, 0.4294], ["Si", 0.0, 0.3333, 0.4294], ["C", 1.0, 0.5, 0.4159], ["C", 0.1667, 0.8333, 0.4159], ["C", 0.0, 0.0, 0.4159], ["C", 0.1667, 0.3333, 0.4159], ["C", 0.3333, 0.6667, 0.4159], ["C", 0.3333, 0.1667, 0.4159], ["C", 0.5, 0.5, 0.4159], ["C", 0.6667, 0.8333, 0.4159], ["C", 0.5, 1.0, 0.4159], ["C", 0.6667, 0.3333, 0.4159], ["C", 0.8333, 0.6667, 0.4159], ["C", 0.8333, 0.1667, 0.4159], ["Si", 1.0, 0.5, 0.3749], ["Si", 0.1667, 0.8333, 0.3749], ["Si", 0.0, 0.0, 0.3749], ["Si", 0.1667, 0.3333, 0.3749], ["Si", 0.3333, 0.6667, 0.3749], ["Si", 0.3333, 0.1667, 0.3749], ["Si", 0.5, 0.5, 0.3749], ["Si", 0.6667, 0.8333, 0.3749], ["Si", 0.5, 1.0, 0.3749], ["Si", 0.6667, 0.3333, 0.3749], ["Si", 0.8333, 0.6667, 0.3749], ["Si", 0.8333, 0.1667, 0.3749], ["C", 0.1667, 0.6667, 0.3613], ["C", 0.3333, 0.0, 0.3613], ["C", 0.1667, 0.1667, 0.3613], ["C", 0.3333, 0.5, 0.3613], ["C", 0.5, 0.8333, 0.3613], ["C", 0.5, 0.3333, 0.3613], ["C", 0.6667, 0.6667, 0.3613], ["C", 0.8333, 0.0, 0.3613], ["C", 0.6667, 0.1667, 0.3613], ["C", 0.8333, 0.5, 0.3613], ["C", 0.0, 0.8333, 0.3613], ["C", 0.0, 0.3333, 0.3613], ["H", 0.1667, 0.6667, 0.3381], ["H", 0.3333, 0.0, 0.3381], ["H", 0.1667, 0.1667, 0.3381], ["H", 0.3333, 0.5, 0.3381], ["H", 0.5, 0.8333, 0.3381], ["H", 0.5, 0.3333, 0.3381], ["H", 0.6667, 0.6667, 0.3381], ["H", 0.8333, 0.0, 0.3381], ["H", 0.6667, 0.1667, 0.3381], ["H", 0.8333, 0.5, 0.3381], ["H", 0.0, 0.8333, 0.3381], ["H", 0.0, 0.3333, 0.3381], ["Si", 0.0028, 0.5019, 0.0005], ["Si", 0.1663, 0.834, 0.0006], ["Si", 0.9971, 0.9994, 0.0003], ["Si", 0.1644, 0.3338, 0.0007], ["Si", 0.3337, 0.6676, 0.0003], ["Si", 0.3308, 0.166, 0.0017], ["Si", 0.495, 0.498, 0.9978], ["Si", 0.6658, 0.8346, 0.9985], ["Si", 0.4993, 0.9996, 0.0008], ["Si", 0.6634, 0.3333, 0.9997], ["Si", 0.8327, 0.6642, 0.9985], ["Si", 0.8334, 0.1702, 0.0001], ["C", 0.168, 0.669, 0.0139], ["C", 0.333, 1.0, 0.0142], ["C", 0.1635, 0.166, 0.0139], ["C", 0.3321, 0.5002, 0.0132], ["C", 0.5006, 0.8334, 0.0136], ["C", 0.4984, 0.3345, 0.0133], ["C", 0.6649, 0.6659, 0.0115], ["C", 0.8317, 0.0011, 0.013], ["C", 0.6658, 0.1678, 0.0132], ["C", 0.8324, 0.4992, 0.013], ["C", 0.9981, 0.8327, 0.0129], ["C", 0.999, 0.3337, 0.0142], ["Si", 0.167, 0.6672, 0.0545], ["Si", 0.3333, 0.9997, 0.0547], ["Si", 0.1657, 0.1664, 0.0546], ["Si", 0.3334, 0.5001, 0.0542], ["Si", 0.5003, 0.833, 0.0543], ["Si", 0.5, 0.3341, 0.0542], ["Si", 0.666, 0.6662, 0.0534], ["Si", 0.8329, 0.0001, 0.0542], ["Si", 0.6667, 0.167, 0.0543], ["Si", 0.8329, 0.4998, 0.054], ["Si", 0.9994, 0.8329, 0.0542], ["Si", 0.9996, 0.3331, 0.0546], ["C", 0.1667, 0.5, 0.068], ["C", 0.3333, 0.8333, 0.068], ["C", 0.1667, 1.0, 0.068], ["C", 0.3333, 0.3333, 0.068], ["C", 0.5, 0.6667, 0.068], ["C", 0.5, 0.1667, 0.068], ["C", 0.6667, 0.5, 0.068], ["C", 0.8333, 0.8333, 0.068], ["C", 0.6667, 1.0, 0.068], ["C", 0.8333, 0.3333, 0.068], ["C", 0.0, 0.6667, 0.068], ["C", 0.0, 0.1667, 0.068], ["Si", 0.1667, 0.5, 0.1089], ["Si", 0.3333, 0.8333, 0.1089], ["Si", 0.1667, 1.0, 0.1089], ["Si", 0.3333, 0.3333, 0.1089], ["Si", 0.5, 0.6667, 0.1089], ["Si", 0.5, 0.1667, 0.1089], ["Si", 0.6667, 0.5, 0.1089], ["Si", 0.8333, 0.8333, 0.1089], ["Si", 0.6667, 1.0, 0.1089], ["Si", 0.8333, 0.3333, 0.1089], ["Si", 0.0, 0.6667, 0.1089], ["Si", 0.0, 0.1667, 0.1089], ["C", 0.1667, 0.6667, 0.1226], ["C", 0.3333, 0.0, 0.1226], ["C", 0.1667, 0.1667, 0.1226], ["C", 0.3333, 0.5, 0.1226], ["C", 0.5, 0.8333, 0.1226], ["C", 0.5, 0.3333, 0.1226], ["C", 0.6667, 0.6667, 0.1226], ["C", 0.8333, 0.0, 0.1226], ["C", 0.6667, 0.1667, 0.1226], ["C", 0.8333, 0.5, 0.1226], ["C", 0.0, 0.8333, 0.1226], ["C", 0.0, 0.3333, 0.1226], ["Si", 0.1667, 0.6667, 0.1634], ["Si", 0.3333, 0.0, 0.1634], ["Si", 0.1667, 0.1667, 0.1634], ["Si", 0.3333, 0.5, 0.1634], ["Si", 0.5, 0.8333, 0.1634], ["Si", 0.5, 0.3333, 0.1634], ["Si", 0.6667, 0.6667, 0.1634], ["Si", 0.8333, 0.0, 0.1634], ["Si", 0.6667, 0.1667, 0.1634], ["Si", 0.8333, 0.5, 0.1634], ["Si", 0.0, 0.8333, 0.1634], ["Si", 0.0, 0.3333, 0.1634], ["C", 1.0, 0.5, 0.1769], ["C", 0.1667, 0.8333, 0.1769], ["C", 0.0, 0.0, 0.1769], ["C", 0.1667, 0.3333, 0.1769], ["C", 0.3333, 0.6667, 0.1769], ["C", 0.3333, 0.1667, 0.1769], ["C", 0.5, 0.5, 0.1769], ["C", 0.6667, 0.8333, 0.1769], ["C", 0.5, 1.0, 0.1769], ["C", 0.6667, 0.3333, 0.1769], ["C", 0.8333, 0.6667, 0.1769], ["C", 0.8333, 0.1667, 0.1769], ["Si", 1.0, 0.5, 0.2179], ["Si", 0.1667, 0.8333, 0.2179], ["Si", 0.0, 0.0, 0.2179], ["Si", 0.1667, 0.3333, 0.2179], ["Si", 0.3333, 0.6667, 0.2179], ["Si", 0.3333, 0.1667, 0.2179], ["Si", 0.5, 0.5, 0.2179], ["Si", 0.6667, 0.8333, 0.2179], ["Si", 0.5, 1.0, 0.2179], ["Si", 0.6667, 0.3333, 0.2179], ["Si", 0.8333, 0.6667, 0.2179], ["Si", 0.8333, 0.1667, 0.2179], ["C", 0.1667, 0.6667, 0.2315], ["C", 0.3333, 0.0, 0.2315], ["C", 0.1667, 0.1667, 0.2315], ["C", 0.3333, 0.5, 0.2315], ["C", 0.5, 0.8333, 0.2315], ["C", 0.5, 0.3333, 0.2315], ["C", 0.6667, 0.6667, 0.2315], ["C", 0.8333, 0.0, 0.2315], ["C", 0.6667, 0.1667, 0.2315], ["C", 0.8333, 0.5, 0.2315], ["C", 0.0, 0.8333, 0.2315], ["C", 0.0, 0.3333, 0.2315], ["H", 0.1667, 0.6667, 0.2546], ["H", 0.3333, 0.0, 0.2546], ["H", 0.1667, 0.1667, 0.2546], ["H", 0.3333, 0.5, 0.2546], ["H", 0.5, 0.8333, 0.2546], ["H", 0.5, 0.3333, 0.2546], ["H", 0.6667, 0.6667, 0.2546], ["H", 0.8333, 0.0, 0.2546], ["H", 0.6667, 0.1667, 0.2546], ["H", 0.8333, 0.5, 0.2546], ["H", 0.0, 0.8333, 0.2546], ["H", 0.0, 0.3333, 0.2546], ["O", 0.9951, 0.9999, 0.9637], ["O", 0.0121, 0.3345, 0.9113], ["Nd", 0.0568, 0.7068, 0.8858], ["O", 0.3238, 0.1725, 0.6279], ["O", 0.9961, 0.1968, 0.7509], ["O", 0.9767, 0.4341, 0.7869], ["Sc", 0.6141, 0.8578, 0.8329], ["O", 0.3348, 0.0255, 0.9171], ["Sc", 0.6621, 0.0148, 0.9376], ["O", 0.1443, 0.3116, 0.6285], ["O", 0.018, 0.9792, 0.7919], ["O", 0.3677, 0.0591, 0.805], ["O", 0.05, 0.6046, 0.8423], ["Sc", 0.931, 0.6413, 0.7076], ["O", 0.8316, 0.0189, 0.9133], ["O", 0.7211, 0.5944, 0.6925], ["O", 0.5078, 0.0007, 0.6301], ["Sc", 0.0081, 0.8489, 0.6492], ["O", 0.432, 0.3003, 0.6878], ["O", 0.674, 0.1795, 0.9075], ["O", 0.338, 0.6733, 0.9646], ["O", 0.7098, 0.7357, 0.8405], ["O", 0.6554, 0.3312, 0.9638], ["Sc", 0.3121, 0.2776, 0.7217], ["Nd", 0.949, 0.181, 0.7992], ["O", 0.6179, 0.1906, 0.683], ["O", 0.7395, 0.9463, 0.7985], ["O", 0.1944, 0.195, 0.9172], ["O", 0.4724, 0.2237, 0.8658], ["O", 0.9321, 0.9393, 0.6779], ["Sc", 0.1652, 0.0019, 0.9404], ["O", 0.1797, 0.7958, 0.7802], ["Sc", 0.4755, 0.0331, 0.8878], ["Nd", 0.4685, 0.3066, 0.9319], ["Sc", 0.2924, 0.7037, 0.713], ["O", 0.5, 0.9921, 0.9653], ["O", 0.2009, 0.6617, 0.9127], ["Sc", 0.799, 0.3044, 0.655], ["O", 0.8421, 0.6822, 0.6283], ["Nd", 0.277, 0.8035, 0.8234], ["Sc", 0.5951, 0.652, 0.72], ["O", 0.5096, 0.4285, 0.739], ["O", 0.1974, 0.5445, 0.6837], ["O", 0.7013, 0.8644, 0.7305], ["Sc", 1.0, 0.6223, 0.766], ["O", 0.4205, 0.6677, 0.739], ["Sc", 0.1603, 0.6572, 0.6514], ["Sc", 0.6585, 0.4835, 0.7736], ["Sc", 0.8789, 0.4574, 0.8197], ["O", 0.6732, 0.8282, 0.6298], ["Sc", 0.6686, 0.6576, 0.6526], ["O", 0.6681, 0.3297, 0.6285], ["O", 0.4967, 0.8846, 0.9111], ["O", 0.4544, 0.7525, 0.807], ["Nd", 0.8687, 0.1845, 0.876], ["O", 0.8366, 0.6615, 0.963], ["O", 0.6732, 0.8482, 0.9627], ["O", 0.32, 0.6476, 0.6292], ["O", 0.0088, 0.008, 0.6256], ["Nd", 0.0012, 0.3538, 0.7156], ["O", 0.1515, 0.261, 0.6934], ["O", 0.1564, 0.3301, 0.9652], ["O", 0.6569, 0.6731, 0.7738], ["O", 0.8356, 0.1754, 0.9638], ["O", 0.226, 0.0874, 0.7385], ["Sc", 0.6457, 0.3762, 0.7051], ["O", 0.174, 0.8368, 0.6275], ["Nd", 0.9551, 0.9837, 0.7274], ["O", 0.6349, 0.3833, 0.8143], ["O", 0.1746, 0.8452, 0.9647], ["Nd", 0.7937, 0.7794, 0.9288], ["Nd", 0.6206, 0.9434, 0.6692], ["O", 0.5367, 0.9857, 0.848], ["Sc", 0.0056, 0.1756, 0.9387], ["O", 0.5149, 0.5082, 0.6281], ["Nd", 0.3229, 0.4449, 0.6602], ["Sc", 0.1995, 0.9895, 0.7767], ["Sc", 0.5463, 0.1771, 0.8287], ["Nd", 0.2761, 0.4994, 0.9282], ["O", 0.7791, 0.4633, 0.7429], ["O", 0.4786, 0.4853, 0.9622], ["O", 0.9932, 0.4939, 0.6295], ["Sc", 0.3295, 0.8284, 0.9399], ["O", 0.8601, 0.169, 0.6829], ["O", 0.4656, 0.4869, 0.899], ["O", 0.0237, 0.8913, 0.906], ["O", 0.0147, 0.5051, 0.9658], ["O", 0.3915, 0.8714, 0.6869], ["Nd", 0.614, 0.5005, 0.8637], ["Sc", 0.5707, 0.7978, 0.7687], ["O", 0.9556, 0.773, 0.7412], ["O", 0.7939, 0.554, 0.8971], ["Sc", 0.9937, 0.14, 0.6566], ["O", 0.8352, 0.1594, 0.6287], ["O", 0.029, 0.1537, 0.8473], ["Sc", 0.831, 0.7947, 0.8015], ["O", 0.0871, 0.6026, 0.7293], ["O", 0.8584, 0.6214, 0.7971], ["O", 0.5302, 0.6775, 0.6804], ["O", 0.236, 0.9093, 0.8626], ["Nd", 0.3943, 0.0811, 0.6635], ["O", 0.0782, 0.7577, 0.6783], ["Nd", 0.1872, 0.0936, 0.8725], ["O", 0.8598, 0.4392, 0.6891], ["O", 0.3203, 0.1597, 0.9666], ["O", 0.7916, 0.2456, 0.8325], ["Nd", 0.8488, 0.4103, 0.9333]]}, "definitions": "The barrier for holes is the channel's valence edge less the insulator's, and that for electrons is the insulator's conduction edge less the channel's. By our own rule, the glass's valence edge passes over one filled level for every 20 anions, which in oxides usually puts it 0.2 to 0.7 eV under the highest, and with nitrogen can put it further. Its conduction edge passes over up to as many empty levels that are spread over fewer than ten atoms.", "run_times": ["r²SCAN and HSE06 on the channel's crystal in our DFT code (8 atoms): 8 s on 16 vCPUs (Intel Xeon).", "melt, quench and vibrations of the glass with PET-MAD, 6 runs (100 atoms): 1,866 to 2,410 s each on 4 vCPUs (AMD EPYC).", "r²SCAN relaxation of the glass in our DFT code, 6 runs (100 atoms): 158 to 537 s each on 16 vCPUs (AMD EPYC).", "levels of the glass in our DFT code, once with HSE06 and twice with dielectric-dependent PBE0, 6 runs (100 atoms): 248 to 1,832 s each on 16 vCPUs (AMD EPYC, Intel Xeon).", "melt and quench of the insulator on the channel with PET-MAD, 10 runs (275 atoms): 833 to 2,153 s each on 16 vCPUs (AMD EPYC, Intel Xeon).", "r²SCAN relaxation of the stack in our DFT code, 10 runs (371 atoms): 246 to 1,046 s each on 16 vCPUs (AMD EPYC, Intel Xeon)."]}